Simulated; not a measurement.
{"formula": "Zr0.257Po0.743O2", "space_group": "Fm-3m", "property": "random alloy", "of": {"alloy": "Zr1-xPoxO2", "x": 0.743}, "method": {"name": "r²SCAN on a special quasirandom cell of 105 atoms, at 0 K and without the entropy of mixing; the gap is HSE06's without spin–orbit coupling, self-consistent on one k-point, plus what a dense mesh adds in the end members, and with degenerate band edges averaged", "program": "The DFT code, and icet 4.0 for the arrangement", "known_error": "We have no test on such alloys, and in our tests on seven alloys with a gap and no moments, whose interaction parameters were between 0 and 0.25 eV, those lay 0.03 eV from measured or fitted values on average, usually above."}, "notes": ["Those differ slightly, which adds to the error of any difference between the runs, and can by itself fail a check.", "The distances are means over each shared site's 8 nearest atoms in the structure that is given, and leave out any bond that the cell has formed since.", "Nearly all the compounds of Po from which the hull is built are copies of like elements' compounds, so a missing competing phase is likelier than usual.", "Polonium has no stable isotope, so this crystal is radioactive."], "caution": "Some of these results are doubtful; see the notes after them.", "values": {"band_gap_eV": null, "end_members_gaps_in_this_structure_eV": {"ZrO2": 4.98, "PoO2": 2.58}, "mixing_energy_meV_per_atom": -16.9, "interaction_parameter_eV_per_shared_site": -0.265, "formation_energy_eV_per_atom": -1.72, "density_g_per_cm3": 8.54, "volume_Å3_per_atom": 13.65, "volume_above_vegards_law_percent": 6.5, "mean_lengths_of_the_given_structures_bonds_Å": {"Zr–O": 2.31, "Po–O": 2.45}}, "structure": {"cell": {"a": 5.472}, "sites": [[{"Zr": 0.257, "Po": 0.743}, "4a", 0, 0, 0], ["O", "8c", 0.25, 0.25, 0.25]], "relaxed_in": "r²SCAN", "starting_structure": "one between the relaxed ZrO2 and PoO2, both begun in the structure of ZrO2, which is a measured one from the Crystallography Open Database"}, "ground_state": {"method": "r²SCAN", "program": "dft", "energy_above_hull_meV_per_atom": 52}, "notes_on_the_results": {"notes": ["The cell didn't keep the structure that is given, since its atoms moved up to 0.9 Å from their sites, so its values are those of a distorted form.", "Its gap in HSE06 has no value. Taken as they stand, this cell's levels give 3.86 eV, but that is 0.7 eV above the line between the end members' gaps, which may come from a distortion that they weren't free to make, or from so small a cell's lack of the clusters that would narrow it.", "By a learned potential, ZrO2 would distort in this structure and gain 6 meV per atom. Its energy and volume leave that out, while the alloy's cell was free to distort, so the mixing energy may be too low, and the departure from Vegard's law may be the distortion's.", "By a learned potential, PoO2 would distort in this structure and gain 33 meV per atom. Its energy and volume leave that out, while the alloy's cell was free to distort, so the mixing energy may be too low, and the departure from Vegard's law may be the distortion's.", "Among measured and predicted phases the hull is of PoO2 (Pbca) and ZrO2 (P2_1/c), and lies 69 meV per atom below the end members in this structure, from which the mixing energy is taken.", "The structure is the supercell's average, in ZrO2's symmetry, and the atoms lie up to 0.95 Å from its sites. A learned potential took the relaxation's first steps, and DFT finished it.", "The formation energy is relative to simple cubic Po, ω-Zr (lower in r²SCAN than its usual form) and O₂ molecules.", "The PoO₂ on the hull lies 73 meV per atom below a measured form, which is in space group Fm-3m (COD 1534201)."]}, "run_times": {"this_property": ["r²SCAN single point, 3 runs (3 atoms): from 3 s (7×7×7 k-mesh, spin-polarised) to 5 s (280 k-points) on 4 vCPUs, summing to 12 s.", "r²SCAN relaxation (3 atoms, 7×7×7 k-mesh, 5 steps): 4 s on 4 vCPUs (Intel Xeon).", "r²SCAN single point with band energies, 2 runs (3 atoms, 7×7×7 k-mesh): 3 s (bands at 5 k-points) and 4 s (bands at 73 k-points) on 4 vCPUs (Intel Xeon).", "The learned potential PET-MAD, first guess at the structure, which DFT may not use (3 atoms): 16 s on 4 vCPUs (AMD EPYC).", "r²SCAN single point, 4 runs (3 atoms): from 2 s (1,024 k-points) to 4 s (7×7×7 k-mesh, spin-polarised) on 4 vCPUs, summing to 13 s.", "r²SCAN relaxation, 3 runs (3 atoms): from 2 s (6×6×6 k-mesh, 2 steps) to 8 s (7×7×7 k-mesh, 13 steps) on 4 vCPUs, summing to 15 s.", "r²SCAN relaxation (105 atoms, 2×2×2 k-mesh, 4 steps): 6.4 min on 16 vCPUs (AMD EPYC).", "r²SCAN single point with band energies, 4 runs (3 atoms): from 2 s (6×6×6 k-mesh, bands at 69 k-points) to 2 s (35 k-points, bands at 7 k-points) on 4 vCPUs, summing to 8 s.", "r²SCAN single point with band energies (105 atoms, 1 k-point, bands at 25 k-points): 13 min on 16 vCPUs (AMD EPYC).", "The learned potential PET-MAD, relaxations of the shaken end members, with the choice of their supercell (105 atoms): 9.2 min on 4 vCPUs (AMD EPYC).", "HSE06 single point with band energies, 4 runs (3 atoms, bands at 7 k-points): from 5 s to 8 s (both of those: 35 k-points) on 16 vCPUs (AMD EPYC), summing to 27 s.", "icet and the learned potential PET-MAD, search for a special quasirandom structure, and its relaxation to start DFT from (105 atoms): 8.2 min on 4 vCPUs (AMD EPYC).", "r²SCAN relaxation, unconverged (105 atoms, 2×2×2 k-mesh, 15 steps): 24 min on 16 vCPUs (AMD EPYC).", "r²SCAN single point with band energies (3 atoms, 35 k-points, bands at 7 k-points): 3 s on 4 vCPUs (Intel Xeon).", "r²SCAN+SOC single point with band energies (3 atoms, 35 k-points, bands at 7 k-points): 4 s on 4 vCPUs (Intel Xeon).", "r²SCAN+SOC single point with band energies (3 atoms, 35 k-points, bands at 7 k-points): 6 s on 4 vCPUs (Intel Xeon).", "r²SCAN+SOC single point with band energies (105 atoms, 1 k-point, bands at 2 k-points): 31 min on 16 vCPUs (Intel Xeon).", "HSE06 single point with unfolded bands (105 atoms, 1 k-point, bands at 5 k-points): 70 min on 16 vCPUs (AMD EPYC).", "Together these used 40 vCPU-hours.", "Its runs, timed or not, include those on its pure end members."]}}